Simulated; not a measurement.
{"formula": "Zr5AuSb3", "space_group": "P6_3/mcm", "property": "electric field gradients and quadrupole couplings", "method": {"name": "r²SCAN", "program": "dft", "known_error": "These runs use's own PAW data, which differ from the ground state's."}, "notes": ["The gradients are for atoms at rest. Vzz is the tensor's principal value of largest size. A coupling is the size of eQVzz/h, for the isotope's tabulated quadrupole moment Q (Stone, IAEA, INDC(NDS)-0833, 2021). A site's number counts its element's sites in the structure's order.", "Spin–orbit coupling is left out, which can move the gradients at and beside Au and Sb. In our tests it moved some heavy elements' by next to nothing, and Bi's in Bi₂Se₃ by over half."], "caution": "Some of these results are doubtful; see the notes after them.", "structure": {"cell": {"a": 8.721, "c": 5.887}, "sites": [["Zr", "4d", "1/3", "2/3", 0], ["Zr", "6g", 0.2758, 0, 0.25], ["Au", "2b", 0, 0, 0], ["Sb", "6g", 0.6168, 0, 0.25]], "relaxed_in": "r²SCAN", "starting_structure": "a calculated one from the Open Quantum Materials Database"}, "values": {"sites": {"Zr1": {"Vzz_1e21_V_per_m2": -1.85, "asymmetry": 0.0, "isotope": "91Zr", "quadrupole_coupling_size_MHz": 7.89, "highest_NQR_line_MHz": 2.37}, "Zr2": {"Vzz_1e21_V_per_m2": -3.18, "asymmetry": 0.34, "isotope": "91Zr", "quadrupole_coupling_size_MHz": 13.6, "highest_NQR_line_MHz": 3.98}, "Au": {"Vzz_1e21_V_per_m2": 3.86, "asymmetry": 0.0, "Vzz_axis": "along c (towards a neighbouring Au)", "isotope": "197Au", "quadrupole_coupling_size_MHz": 51.0, "highest_NQR_line_MHz": 25.5}, "Sb": {"Vzz_1e21_V_per_m2": 3.95, "asymmetry": 0.46, "isotope": "121Sb", "quadrupole_coupling_size_MHz": 51.9, "highest_NQR_line_MHz": 15.0}}}, "ground_state": {"method": "r²SCAN", "program": "dft", "energy_above_hull_meV_per_atom": 0, "magnetic_order": "none"}, "notes_on_the_results": {"notes": ["At Au, a coarser mesh of k-points changes the gradient by 9%.", "By Löwdin's projections in the DFT code, Au's d orbitals hold 9.54 electrons, and dxy + dx²−y² − (dxz + dyz)/2 − dz² is +0.01, with z along the axis of Vzz. These counts move charge from anions to cations, so they compare only between sites with like neighbours, and to about 0.03 electron. A positive imbalance makes Vzz more positive, but uneven p orbitals, which aren't counted, often outweigh it.", "The gradient at Au is less sure than the known error says. Those of linear gold(I) were 11 to 38% too small, and those of square-planar gold(III) up to 1.9 mm/s off, most of all where the measured one is near zero.", "At Zr1, Zr2 and Sb, a coarser mesh of k-points may change the gradient by up to a quarter, or by 0.04 × 10²¹ V/m² where it is small."]}, "run_times": {"this_property": ["r²SCAN single point with electric field gradients (18 atoms, 704 k-points): 6.3 min on 4 vCPUs (Intel Xeon).", "r²SCAN single point with electric field gradients on a coarser k-mesh as a check (18 atoms, 324 k-points): 71 s on 4 vCPUs (Intel Xeon).", "r²SCAN single point (18 atoms, 324 k-points): 19 s on 16 vCPUs (AMD EPYC).", "Together these used 35 vCPU-minutes."]}}